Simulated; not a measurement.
{"formula": "CoCr2GeO6", "space_group": "R3", "property": "band gap and magnetic moments under pressure", "method": {"name": "r²SCAN+U (U = 2.3 eV on Co and 1 eV on Cr), from cells of slightly less and more volume with the shape and atoms relaxed, at 0 K", "program": "dft", "known_error": "In our tests of r²SCAN on nine mostly stiff crystals without moments, the gap's dE/d ln V was on average 1.0 eV from the measured one and its dE/dP 7 meV per GPa, though a soft crystal's error per GPa can be many times that, and those tests say nothing of a magnet's slopes."}, "notes": ["The remaining notes are on the crystal's structure and ground state.", "In our tests on oxides, the gap in r²SCAN with a U missed measured ones by 0.5 eV on average, and was about as often too wide as too narrow.", "r²SCAN+U can choose the wrong magnetic order, or give one to a crystal that really has none."], "structure": {"cell": {"a": 5.001, "c": 13.558}, "sites": [["Co", "3a", 0, 0, 0], ["Cr", "3a", 0, 0, 0.2075], ["Cr", "3a", 0, 0, 0.7106], ["Ge", "3a", 0, 0, 0.5111], ["O", "9b", 0.0087, 0.354, 0.7823], ["O", "9b", 0.0503, 0.682, 0.2751]], "relaxed_in": "r²SCAN+U (U = 2.3 eV on Co and 1 eV on Cr)", "starting_structure": "a calculated one from the Alexandria database"}, "values": {"gap_slope_with_pressure_meV_per_GPa": 11.8, "gap_slope_with_log_volume_eV": -2.6, "least_direct_gap_slope_with_log_volume_eV": -2.88, "log_moment_slope_with_log_volume": 0.22, "hydrostatic_bulk_modulus_GPa": 221}, "ground_state": {"method": "r²SCAN+U", "program": "dft", "energy_above_hull_meV_per_atom": 51, "band_gap_eV": 2.78, "magnetic_order": "ferrimagnetic"}, "notes_on_the_results": {"notes": ["With 2% less and more volume (steps of 0.02 in ln V), and the shape and atoms relaxed, in the same magnetic order, the pressure changes by +4.62 and −4.22 GPa, which is a bulk modulus of 221 GPa. Each 1% of volume changes a by 0.30% and c by 0.39%.", "The r²SCAN+U gap changes by +51 meV when squeezed and by −52 meV when stretched, so dE/d ln V is −2.60 eV and dE/dP is 11.8 meV per GPa.", "The least direct gap changes by +56 meV when squeezed and by −59 meV when stretched, so its dE/d ln V is −2.88 eV and its dE/dP is 13.0 meV per GPa.", "The integral of the spin density's size, which is 0.90 μB per atom, changes by −0.43% when squeezed and by +0.44% when stretched, so d ln m/d ln V is 0.22. The net moment doesn't change."]}, "run_times": {"this_property": ["r²SCAN+U relaxation in a fixed cell, 5 runs (10 atoms, 432 k-points, spin-polarised): from 9 s (1 step) to 29 s (5 steps) on 16 vCPUs, summing to 92 s.", "r²SCAN+U single point with band energies, 3 runs (10 atoms, 432 k-points, bands at 44 k-points, spin-polarised): 8 to 13 s each on 16 vCPUs, summing to 34 s.", "Together these used 34 vCPU-minutes."]}}